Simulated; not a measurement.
{"formula": "CrIr2Pd", "space_group": "R-3m", "property": "optical response and colour of a metal", "method": {"name": "r²SCAN", "program": "dft", "known_error": "In our tests on 21 metals, its reflectance near 633 nm missed the measured one by 4 percentage points in the median, but by 19 to 28 in copper, TiN and AuAl₂, and in an earlier test by 38 in VN."}, "notes": ["The spectrum is that of independent particles, without local fields or spin–orbit coupling. The free electrons' damping isn't calculated, but taken as 0.1 eV. The transitions between bands are smeared by 0.1 eV, and their lifetimes, which would smooth peaks and dips, are left out.", "A reflectance is a flat surface's at normal incidence, and the colour is that of its mirror reflection in daylight. They and ε are means over polarisations. The film is free-standing and has that mean ε, and the sunlight is AM1.5G. The sphere is far smaller than the wavelength, and a value for a range is a mean over photon energy.", "These are the figures of the magnetic order that is given, and can change much with that order. The plasma energy and colour can be far off if the moments are false. Its magnetic order, with its orbitals, has less symmetry than the structure, and so adds to any difference between polarisations. Domains, or warmth, would average that part out.", "The lowest plasmon is taken as the first energy at which ε₁ rises through zero with an ε₂ under 2, or under 5 if that zero is sharp.", "The remaining notes are on the crystal's structure and ground state.", "r²SCAN puts the magnetic metals Cr, Fe and Co too low in energy beside many of their compounds, so one that has been made can seem unstable, most of all where that element is among its competing phases.", "r²SCAN can give a metal moments that are too large, or that the real one lacks, and can choose the wrong order."], "caution": "The crystal's structure or ground state is in some doubt; see the notes after the results.", "values": {"unscreened_plasma_energy_of_free_electrons_eV": 5.89, "least_unscreened_plasma_energy_over_polarisations_eV": 3.2, "polarisation_of_plasmon_and_onset": "across c", "lowest_plasmon_eV": null, "interband_onset_eV": null, "reflectance_percent": {"450 nm": 66, "550 nm": 68, "633 nm": 71, "650 nm": 71}, "permittivity_at_633_nm": {"ε1": -15, "ε2": 34}, "interband_ε2": {"0.5 eV": 151, "0.75 eV": 82, "1 eV": 47, "1.25 eV": 44, "1.5 eV": 45, "2 eV": 32, "3 eV": 20, "5 eV": 6.7}, "plasmonic_quality_−ε1/ε2_at_633_nm": 0.45, "colour_CIELAB": {"L*": 86, "a*": 1, "b*": 2, "C*": 2}, "sunlight_absorbed_by_an_opaque_piece_percent": 27, "daylight_through_a_10_nm_film_percent": 12, "width_of_hyperbolic_range_eV": 0.0, "absorption_of_a_small_sphere_in_water_um2_per_um3": {"400 to 700 nm": 9.3, "700 to 1350 nm": 2.6}, "mean_interband_ε2_from_800_to_2500_nm": 65}, "structure": {"cell": {"a": 2.716, "c": 26.403}, "sites": [["Cr", "3a", 0, 0, 0], ["Ir", "6c", 0, 0, 0.2555], ["Pd", "3b", 0, 0, 0.5]], "relaxed_in": "r²SCAN", "starting_structure": "a calculated one from the Alexandria database"}, "ground_state": {"method": "r²SCAN", "program": "dft", "energy_above_hull_meV_per_atom": 109, "magnetic_order": "antiferromagnetic"}, "notes_on_the_results": {"notes": ["The free electrons' plasma energy is 5.89 eV (6.9 across c and 3.2 along c). The plasmon is given for light polarised across c, where the crystal conducts best. That polarisation's ε₁ first rises through zero at 8.83 eV, but with an ε₂ of 3.2 that is too damped to count as a plasmon. With such a loss a zero counts only if its width is under a fifth of its energy, and this one's width is 8.35 eV. That polarisation has no plasmon up to 24 eV.", "For light polarised across c, the ε₂ of the transitions between bands is already over 1 at 0.3 eV, the lowest energy that is looked at, so no onset is given.", "At 633 nm, depending on the polarisation, the reflectance runs from 70 to 72%, a contrast of 2 points.", "The absorption of a small sphere of it in water has no strong, clear peak between 0.5 and 5 eV, but rises to 70 μm² per μm³ by 5 eV. The sphere's plasmon needs ε₁ near −3.5 and a small ε₂.", "From 1.01 eV to 1.65 eV, ε₁ is negative for one polarisation and positive for another. But to count as hyperbolic it has to be larger in size than ε₂ in both, and no such range is 0.05 eV wide. Within that stretch it comes nearest at 1.24 eV, where ε is −33 + 41i across c and 17 + 54i along c.", "The remaining notes are on the crystal's structure and ground state.", "In its magnetic order, a distortion strains the crystal by up to 0.8% and shifts atoms by up to 0.02 Å, which is averaged out in the structure that is given."]}, "run_times": {"this_property": ["r²SCAN single point with independent-particle optics (8 atoms, 2,700 k-points, 147 bands, k·p interpolation between the k-points, spin-polarised): 6.2 min on 16 vCPUs (AMD EPYC)."]}}